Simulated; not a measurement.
{"film": "amorphous In–Ga–Zn oxide (In:Ga:Zn = 2:1:3)", "defect": "one added H", "method": "Plane-wave PAW DFT in VASP 6.6.1, with the potentials In_d, Ga_d_GW, Zn, O and H, at 450 eV, in a periodic amorphous cell of about 72 metal atoms, made self-consistent at the one k-point (¼, ¼, ¼). Each run begins with a rough one in PBEsol, which in a charged cell gives a BRMIX warning, as it starts from neutral atoms. Every run is a single point at a structure that r²SCAN relaxed in our DFT code, in a cell that a learned potential had quenched. A defect's structure is a minimum from a search about one site. It needn't be the lowest there, nor its charge the stable one. The cell has one defect for about 100 O, and a uniform background cancels any charge. Its O are matched to the perfect film's by the least movement, which also names any vacant site, and a distance from the defect is from the nearest of that site and its H. r²SCAN and LAK are meta-GGAs, and HSE06 is a screened hybrid. A quadrupole coupling, as NMR sees it, is C_Q = eQV_zz/h, where V_zz is the largest principal value in size of the electric field gradient at the nucleus, with the atoms at rest and no spin. η is that tensor's asymmetry, from 0 to 1, and near 1 the sign of C_Q means little. Q is 2.85783 for ²H, −25.58 for ¹⁷O, 772 for ¹¹⁵In, 107 for ⁷¹Ga and 122 for ⁶⁷Zn, in mb (Pyykkö, Mol. Phys. 116, 1328, 2018), the last good to 8%. The cores are frozen, so their polarisation is left out. The atoms described are any H, any hydroxyl's O, the nearest metal to any H on metal and, where electrons are trapped, the nearby metal or pair of metals whose spheres gain most s electrons in r²SCAN. Beside an H, those must also match the metals that hold the electrons in our DFT code. If that leaves no O or no metal, the most changed one is added, which is that within 4 Å whose 1s level the defect moves most, up or down. In, Ga and Zn count as bonded to O within 2.65, 2.35 and 2.5 Å, and to H within 2.45, 2.2 and 2.25, and H to O within 1.3.", "film's_making": "The film is modelled by 7 cubic, periodic and stoichiometric cells of 162 atoms, with no surface and no hydrogen of their own. A learned potential cooled each from a melt, at 10 K/ps from 1,900 to 700 K, at no pressure. 3 more of this film's cells were dropped for beginning to crystallise. r²SCAN relaxed the cells to zero pressure, though a cube keeps a shear stress of about 1 GPa, and aged them: it put a vacancy (neutral, and +2) or a proton at each O, or a hydride beside each metal atom, relaxed, undid that and relaxed again, and kept any form that was over 0.04 eV lower with no O–O or metal–metal bond. A wider search can still find lower ones. A sputtered or ALD film isn't made so, and its structure may differ.", "known_errors": "Against PySCF's r²SCAN with all electrons in 11 small molecules, the gradients at In, Ga and Zn were on average 10 to 12% too small with the usual potentials, and 2 to 4% with semicore ones, which free the next s and p shells. With either they were about 4% too small at O, and 3% too large at H. In four cells of amorphous InGaZnO₄, semicore potentials raised In's by 10%, Ga's by 9% and Zn's by 4%. No value here is corrected for that. In five defects' cells with the usual potentials, a cutoff of 600 eV or four k-points moved an element's in r²SCAN by under 1% on average. No larger cell was tried, and no second code has repeated a film.", "lab_check": "Against seven measured couplings of Zn, Ga and O in crystalline oxides and hydroxides, r²SCAN's median miss was 20%, which misses our bar of 15%, LAK's 20% and HSE06's 18%. r²SCAN's were 20 to 26% too small at three Ga, 43% at the one Zn, and up to 17% too large at three O. With semicore potentials, which we tried afterwards, its median miss was 18%. We found none at In or H, or in a film.", "series": "Quadrupole couplings: added H atoms in amorphous In–Ga–Zn oxide (In:Ga:Zn = 2:1:3)", "cell": {"name": "cell 1, site 117", "atoms_with_no_defect": "In24 Ga12 Zn36 O90", "side_Å": 12.56, "film's_density_g/cm³": 6.06}, "charge": "−1", "hydrogen_is": "H on metal", "atoms_within_4_Å_of_the_defect_or_described_below,_by_their_numbers_in_this_cell,_xyz_in_Å": "H 162: 0.00 0.00 0.00; Zn 46: -0.76 0.09 1.42; Zn 42: -0.68 1.42 -1.00; Zn 48: 0.57 -1.27 -1.60; Zn 59: 1.77 1.00 1.11; O 79: 0.51 2.29 0.38; O 97: 0.69 0.61 -2.22; O 119: -0.98 -1.94 1.03; O 91: -2.49 0.31 -1.00; O 81: 2.03 -0.82 1.61; Zn 58: 0.92 -2.62 1.10; In 18: -2.42 -1.84 -0.56; O 117: -1.14 -1.82 -2.23; O 154: 1.80 -2.43 -0.69; O 72: -2.13 1.60 1.73; O 96: 3.24 0.68 -0.23; O 99: -0.96 -0.26 3.25; Zn 67: 2.51 1.28 -1.95; O 124: -1.92 3.05 -1.23; In 16: 3.59 -1.40 0.03; In 19: -3.42 1.91 -0.03", "about_this_form": ["This form came from a search for H on metal, which usually isn't the lowest at this charge: in r²SCAN a hydroxyl beside a metal–metal bond is often lower."], "nuclei": [{"nucleus": "²H of atom 162", "is": "an H on metal", "neighbours_(and_how_many_O_each_metal_has)": "Zn at 1.61 Å (3 O), Zn at 1.86 Å (4 O), Zn at 2.12 Å (4 O); nearest O at 2.37 and 2.40 Å", "C_Q_MHz": {"r²SCAN": 0.049, "LAK": 0.051, "HSE06": 0.051}, "η": {"r²SCAN": 0.44, "LAK": 0.45, "HSE06": 0.46}}, {"nucleus": "¹⁷O of atom 79", "is": "the most changed O within 4 Å", "neighbours_(and_how_many_O_each_metal_has)": "Zn at 1.94 Å (4 O), Zn at 2.02 Å (4 O), In at 2.05 Å (5 O)", "from_the_defect_Å": 2.37, "in_the_perfect_film": "Zn at 1.95 Å (4 O), Zn at 1.99 Å (4 O), Zn at 2.08 Å (4 O), In at 2.27 Å (6 O)", "moved_from_there_Å": 0.49, "in_the_perfect_film_in_r²SCAN": {"C_Q_MHz": 5.04, "η": 0.37}, "C_Q_MHz": {"r²SCAN": 3.8, "LAK": 3.57, "HSE06": 3.94}, "η": {"r²SCAN": 0.12, "LAK": 0.1, "HSE06": 0.18}}, {"nucleus": "⁶⁷Zn of atom 46", "is": "the nearest metal to an H on metal", "neighbours": "O at 1.87, 2.06 and 2.09 Å; H at 1.61 Å; nearest metal Zn at 2.70 Å", "from_the_defect_Å": 1.61, "in_the_perfect_film": "O at 1.90, 1.98, 2.01 and 2.08 Å; nearest metal Zn at 2.71 Å", "moved_from_there_Å": 0.27, "in_the_perfect_film_in_r²SCAN": {"C_Q_MHz": 21.3, "η": 0.41}, "C_Q_MHz": {"r²SCAN": 37.9, "LAK": 38.9, "HSE06": 39.2}, "η": {"r²SCAN": 0.87, "LAK": 0.87, "HSE06": 0.93}}], "other_atoms_within_4_Å": {"columns": "the atom (and its neighbours), its distance from the defect in Å, C_Q in MHz in the perfect film in r²SCAN, the same here in r²SCAN, LAK and HSE06, and η here in r²SCAN", "rows": ["Zn 42 (4 O and 1 H, was 4 O) 1.86 21.1 15.8 16.0 15.7 0.47", "Zn 48 (4 O and 1 H, was 4 O) 2.12 33.8 32.5 32.8 32.9 0.55", "Zn 59 (4 O) 2.31 -23.5 -29.2 -29.7 -30.9 0.35", "O 97 (InZn3) 2.40 -2.51 -2.72 -2.68 -2.80 0.32", "O 119 (In2Zn2) 2.41 -1.89 -3.08 -2.96 -3.28 0.93", "O 91 (In3Zn) 2.70 2.00 1.69 1.53 1.83 0.44", "O 81 (InZn3) 2.72 -3.31 -2.84 -2.79 -2.88 0.94", "Zn 58 (5 O) 2.99 -20.2 -17.1 -17.6 -17.6 0.60", "In 18 (6 O) 3.09 -155 -143 -142 -150 0.64", "O 117 (In2Zn) 3.09 3.84 4.15 3.78 4.42 0.80", "O 154 (InGaZn2) 3.10 -1.37 -1.21 -1.15 -1.23 0.56", "O 72 (In3Zn) 3.18 3.10 3.28 3.19 3.38 0.35", "O 96 (InZn3) 3.32 3.79 3.59 3.50 3.66 0.61", "O 99 (In2Zn2, was InZn3) 3.40 3.00 1.91 1.81 1.96 0.62", "Zn 67 (4 O) 3.42 13.1 -15.4 -15.8 -16.2 0.80", "O 124 (In2Zn2) 3.81 1.32 1.56 1.44 1.68 0.94", "In 16 (7 O) 3.86 183 198 198 208 0.78", "In 19 (6 O) 3.92 -144 -128 -127 -135 0.22"]}, "run_times": ["r²SCAN ground state, with core levels and field gradients, in VASP, 2 runs (162 to 163 atoms): 641 to 709 s each on 16 vCPUs (AMD EPYC).", "LAK ground state, with core levels and field gradients, in VASP (163 atoms): 737 s on 16 vCPUs (Intel Xeon).", "HSE06 ground state, with core levels and field gradients, in VASP (163 atoms): 3,306 s on 16 vCPUs (Intel Xeon)."]}